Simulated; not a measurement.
{"fragment": "TiCpCl3", "formula": "TiC5H5Cl3", "covered_by": "I*, 7 in the cell, or 5.1 a nm²", "abbreviations": {"Cp": "cyclopentadienyl, C5H5"}, "face": "C54-TiSi₂(111)", "about": "Part of a network of reactions for the thermal atomic layer deposition of TiSi2 on itself. The slab was cut from the crystal at rev-vdW-DF2's lattice (a = 4.805, b = 8.267, c = 8.541 Å), and is 6.9 Å thick, with its lowest 42% of atoms held and Si outermost. In rev-vdW-DF2 it had the lowest surface energy of 26 endings of 9 low-index faces that aren't polar, each in its smallest cell, at chemical potentials midway between those of the film's equilibria with its two neighbouring solids. In rev-vdW-DF2's tests of this slab with Cl, CO and an adatom, a finer k-mesh than the energies' moved an energy of adsorption by up to 0.01 eV (1.1%), a wider cell (where the site was the same) by 0.006 eV (0.5%), and more held layers by 0.04 eV (3.5%), where the percentages are of those energies' mean size. The film is taken to be this form of the crystal, though it may grow in another, or be amorphous.", "method": "Plane-wave PAW DFT in our DFT code. rev-vdW-DF2 made the structures and vibrations, from starts that learned potentials proposed, and r²SCAN+rVV10, optB88-vdW and RPBE are single points on those structures. optB88-vdW is close kin to rev-vdW-DF2, so their agreement shows little. RPBE has no dispersion, so it binds large fragments too weakly, to the slab and to each other. A star marks what is adsorbed. Energies are electronic, with no zero-point energy unless they say so. PET-MAD ran with D3 dispersion. The slab is Ti24Si48, with its lowest 30 atoms held, in a cell of 1.36 nm² by 27.5 Å, with a dipole correction. Its k-mesh is 2×2 shifted for structures and 3×3 for energies, which are extrapolated from a Gaussian smearing of 0.2 eV. Each energy had a search for lower electronic states. rev-vdW-DF2's also tested for a magnet, and the other methods have spin only where it found one. In a bond or a structure the slab's atoms are marked (s) and the layer's (l), and z is from the slab's highest atom under the layer alone. Atoms count as bonded within 1.22 times the sum of their covalent radii plus 0.1 Å, and hollows of different stacking aren't told apart. Wavenumbers are with the slab held still, so by the reduced mass the stretch of a bond to one of its atoms is too low, by up to about half where that atom is much the lighter. The layer is held still too, so the stretch of a heavy atom's bond to one of its light atoms can be several times too low. The layer's copies are spectators, and whatever the equation names is added to them. Every structure has that same count, which stay whole on the slab but are arranged anew, and its energy is taken against the layer alone, as its own search arranged it, which needn't be the lowest way. What is added can squeeze the spectators into the rest of a small cell, which can cost more than on a wide face at this coverage. Only a metal atom that is added, bare or in a complex, may bond to spectators, and not if one of its ligands is their like. Any other bond to one counts as another species, and so as another step. Whether such a layer would form, or last at a process's temperature, isn't tested here.", "the_layer_alone_in_rev-vdW-DF2": {"copies_by_their_bonds": {"I to 1 Si and 1 Ti": 6, "I to 1 Si": 1}}, "known_errors": ["Against 9 binding energies of H, O and small molecules on Ru, Rh and Ir, derived from measurements, the mean absolute error was 0.33 eV (29% of the mean size) in rev-vdW-DF2, 0.49 (43%) in r²SCAN+rVV10, 0.33 (29%) in optB88-vdW and 0.29 (25%) in RPBE. In rev-vdW-DF2, all of them were too strong. RPBE's error is mostly that of NH₃ and two alkanes, which it binds too weakly or not at all. In rev-vdW-DF2, 7 differences between them of over 0.2 eV (0.61 on average) were 25% off, and 100% had the right sign. So rev-vdW-DF2 missed our pass mark (0.2 eV and 25%, with differences under 50% off and 85% right in sign). Trends between faces are barely tested. No measured case had a halogen, a precursor or a large ligand, or was on Mo or a compound.", "In all 26 whole reactions that were checked against tabulated enthalpies (of metal halides, carbonyls and RuO₄), all four methods put the way from the gaseous precursor to the film too far uphill, by a mean 1.6 to 1.9 eV a molecule (47% to 57% of the mean size). Their spread doesn't show this error, and how it's shared among the steps is unknown.", "That check is of clean faces. Among spectators only two values were checked, water's binding among O on Ru and CO's barrier to burning among O on Rh (with 0.44 of a layer, against the measured 0.5), and the mean absolute error was 0.18 eV (20% of the mean size) in rev-vdW-DF2, 0.33 (37%) in r²SCAN+rVV10, 0.18 (21%) in optB88-vdW and 0.27 (30%) in RPBE. These are too few for a pass.", "A lower arrangement may exist. A fragment that is no step's reactant has seldom had such a start.", "Of 161 random states and tops on covered faces, a search twice as long from another seed found one lower by over 0.1 eV for 29 (18%), by 1.12 eV at most, and only a higher one for 25. It found one for 1 of the 2 that had none.", "In 14 random cases with no spin in the narrower cells, VASP's r²SCAN+rVV10 gave the saddles' heights over their two ends within 0.008 eV of this program's on average (1.0% of their mean size), and 0.04 eV at worst."], "search": "The learned potential PET-MAD relaxed 112 starts, and then 64 changes to the lowest. The starts brought the free molecule down onto the layer or into a hole in it, or took its poses from the clean face, so a lower form may lie behind a barrier. Another learned potential relaxed the lowest again. DFT relaxed 6 of the proposed structures.", "reaction": "TiCpCl3(g) → TiCpCl3*", "its_energy_eV": {"covered": {"rev-vdW-DF2": -0.58, "r²SCAN+rVV10": -0.62, "optB88-vdW": -0.75, "RPBE": 0.49, "range": "1.24 eV, 203% of their mean size (0.17 eV without RPBE)", "signs": "differ, but only by RPBE's"}, "clean": {"rev-vdW-DF2": -0.59, "r²SCAN+rVV10": -0.59, "optB88-vdW": -0.72, "RPBE": 0.36}}, "rise_from_the_clean_face_eV": {"rev-vdW-DF2": 0.01, "r²SCAN+rVV10": -0.03, "optB88-vdW": -0.04, "RPBE": 0.12, "range": "0.16 eV, of values near zero (0.05 eV without RPBE)", "signs": "differ, but only by RPBE's"}, "in_rev-vdW-DF2": {"bonded": "no bond to the slab", "bonded_on_the_clean_face": "no bond to the slab", "bonds_to_the_slab_Å": "none, and the nearest contact is 3.23 Å", "own_bonds_Å": {"Ti1–C2": 2.36, "Ti1–C4": 2.36, "C2–C4": 1.42, "Ti1–C6": 2.35, "C4–C6": 1.42, "Ti1–C8": 2.37, "C6–C8": 1.42, "Ti1–C10": 2.37, "C2–C10": 1.42, "C8–C10": 1.42, "Ti1–Cl12": 2.23, "Ti1–Cl13": 2.23, "Ti1–Cl14": 2.23}, "bader_charge_e": -0.06, "bader_charges_e": {"Ti1": 1.84, "C2": -0.14, "C4": -0.12, "C6": -0.14, "C8": -0.12, "C10": -0.13, "Cl12": -0.56, "Cl13": -0.54, "Cl14": -0.55}, "work_function_eV": {"the_layer_alone": 4.95, "with_it": 4.52}, "wavenumbers_cm-1": "10 20 30 38 44 52 66 115 122 152 153 155 261 287 319 415 426 441 592 592 809 825 829 832 834 909 915 1011 1017 1058 1061 1128 1256 1362 1363 1430 1434 3121 3134 3139 3158 3165", "to_the_nearest_spectators_Å": ["H3–I(l) 3.30", "Cl12–I(l) 3.72", "Cl13–I(l) 3.87"], "structure_Å": "Ti1 0.00 0.00 4.64; C2 0.44 -2.30 4.94; H3 -0.10 -3.00 4.32; C4 0.01 -1.78 6.19; H5 -0.91 -2.04 6.70; C6 0.96 -0.82 6.62; H7 0.89 -0.21 7.52; C8 2.00 -0.76 5.65; H9 2.86 -0.10 5.67; C10 1.68 -1.67 4.62; H11 2.24 -1.82 3.70; Cl12 -0.14 -0.28 2.43; Cl13 0.85 2.05 4.87; Cl14 -2.15 0.23 5.21; I(l) -2.65 -3.93 2.44; I(l) -3.76 -0.06 1.61; I(l) -0.58 3.58 1.61"}, "run_times": ["a search for a fragment's layers with the learned potential PET-MAD (90 atoms): 1,979 s on 16 vCPUs (AMD EPYC).", "anneals by molecular dynamics, and relaxations with a learned potential, and not DFT (79 atoms): 85 s on one shared H100.", "relaxations with a learned potential, and not DFT, 2 runs (79 to 93 atoms): 1 to 2 s each on one shared H100.", "rev-vdW-DF2 relaxation of a slab in our DFT code, 10 runs (79 to 93 atoms): 54 to 735 s each on 16 vCPUs (AMD EPYC, Intel Xeon).", "rev-vdW-DF2 single point on a slab in our DFT code, with a search for lower electronic states, 4 runs (79 to 93 atoms): 38 to 643 s each on 16 vCPUs (AMD EPYC, Intel Xeon).", "a search for a fragment's poses with the learned potential PET-MAD (86 atoms): 881 s on 16 vCPUs (AMD EPYC).", "a search for a fragment's poses among spectators with the learned potential PET-MAD (93 atoms): 770 s on 16 vCPUs (Intel Xeon).", "r²SCAN+rVV10 single point on a slab in our DFT code, with a search for lower electronic states, 2 runs (79 to 93 atoms): 157 to 194 s each on 16 vCPUs (AMD EPYC).", "optB88-vdW single point on a slab in our DFT code, with a search for lower electronic states, 2 runs (79 to 93 atoms): 47 to 102 s each on 16 vCPUs (AMD EPYC).", "RPBE single point on a slab in our DFT code, with a search for lower electronic states, 2 runs (79 to 93 atoms): 52 to 82 s each on 16 vCPUs (AMD EPYC, Intel Xeon).", "rev-vdW-DF2 force constants of an adsorbate by finite differences in our DFT code, 3 runs (93 atoms): 696 to 1,589 s each on 16 vCPUs (Intel Xeon)."]}